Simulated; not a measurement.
{"formula": "RhAuZn6", "space_group": "Fmmm", "property": "electric field gradients and quadrupole couplings", "method": {"name": "r²SCAN", "program": "dft", "known_error": "These runs use's own PAW data, which differ from the ground state's."}, "notes": ["The gradients are for atoms at rest. Vzz is the tensor's principal value of largest size. A coupling is the size of eQVzz/h, for the isotope's tabulated quadrupole moment Q (Stone, IAEA, INDC(NDS)-0833, 2021). A site's number counts its element's sites in the structure's order.", "Spin–orbit coupling is left out, which can move the gradients at and beside Au. In our tests it moved some heavy elements' by next to nothing, and Bi's in Bi₂Se₃ by over half."], "caution": "Some of these results are doubtful; see the notes after them.", "structure": {"cell": {"a": 5.704, "b": 7.441, "c": 10.778}, "sites": [["Rh", "4a", 0, 0, 0], ["Au", "4b", 0, 0, 0.5], ["Zn", "8i", 0, 0, 0.2423], ["Zn", "16j", 0.25, 0.25, 0.1235]], "relaxed_in": "r²SCAN", "starting_structure": "a calculated one from the Alexandria database"}, "values": {"sites": {"Rh": {"Vzz_1e21_V_per_m2": 1.27, "asymmetry": 0.87}, "Au": {"Vzz_1e21_V_per_m2": -19.6, "asymmetry": 0.37, "Vzz_axis": "along a (towards a neighbouring Rh)", "isotope": "197Au", "quadrupole_coupling_size_MHz": 259, "highest_NQR_line_MHz": 133}, "Zn1": {"Vzz_1e21_V_per_m2": -4.09, "asymmetry": 0.36, "isotope": "67Zn", "quadrupole_coupling_size_MHz": 12.1, "highest_NQR_line_MHz": 3.53}, "Zn2": {"Vzz_1e21_V_per_m2": 3.0, "asymmetry": 0.46, "isotope": "67Zn", "quadrupole_coupling_size_MHz": 8.85, "highest_NQR_line_MHz": 2.56}}}, "ground_state": {"method": "r²SCAN", "program": "dft", "energy_above_hull_meV_per_atom": 85, "magnetic_order": "none"}, "notes_on_the_results": {"notes": ["By Löwdin's projections in the DFT code, Au's d orbitals hold 9.75 electrons, and dxy + dx²−y² − (dxz + dyz)/2 − dz² is +0.02, with z along the axis of Vzz. These counts move charge from anions to cations, so they compare only between sites with like neighbours, and to about 0.03 electron. A positive imbalance makes Vzz more positive, but uneven p orbitals, which aren't counted, often outweigh it.", "The gradient at Au is less sure than the known error says. Those of linear gold(I) were 11 to 38% too small, and those of square-planar gold(III) up to 1.9 mm/s off, most of all where the measured one is near zero.", "At Rh, Zn1 and Zn2, a coarser mesh of k-points may change the gradient by up to a quarter, or by 0.04 × 10²¹ V/m² where it is small.", "Where the asymmetry is near 1, Vzz's sign and axis say little."]}, "run_times": {"this_property": ["r²SCAN single point with electric field gradients (8 atoms, 3,888 k-points): 66 s on 4 vCPUs (Intel Xeon).", "r²SCAN single point with electric field gradients on a coarser k-mesh as a check (8 atoms, 1,536 k-points): 43 s on 4 vCPUs (Intel Xeon).", "r²SCAN single point (8 atoms, 972 k-points): 44 s on 4 vCPUs (AMD EPYC).", "Together these used 10 vCPU-minutes."]}}